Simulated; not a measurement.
{"formula": "TlAgO2", "space_group": "R-3m", "property": "surface energy and work function", "of": {"face": "(1 0 -1 1)", "termination": "half a plane of Ag, with O at 0.32 Å beneath it as cut"}, "method": {"name": "r²SCAN on a slab", "program": "dft", "known_error": "In our r²SCAN tests, work functions were 0.2 eV too low on average and up to 0.7 (37 faces of 16 crystals), and five elements' mean surface energies within 21% of measurement; compounds' are untested."}, "notes": ["The surface stress is rough: in our test on one face of a metal, it went from 0.8 to 1.9 N/m with the mesh and the thickness.", "The cut leaves half of one plane on each side, and a face that ends in a whole plane can have very different values.", "The cut breaks 9.0 Tl–O (2.28 Å) and 4.5 Ag–O (2.07 Å) bonds per nm², for the two new faces together.", "The slab is bare and stoichiometric. A learned potential (PET-OMat) chose its cut and starting positions, from which r²SCAN relaxed it. A reconstruction may have been missed, and no other thickness was tried.", "The values leave out spin–orbit coupling.", "The remaining notes are on the crystal's structure and ground state.", "r²SCAN puts Cu's and Ag's filled d levels too high, so such a compound's gap is typically 0.8 to 1.5 eV too narrow, and can close."], "caution": "Some of these results are doubtful; see the notes after them.", "structure": {"cell": {"a": 3.427, "c": 19.199}, "sites": [["Tl", "3a", 0, 0, 0], ["Ag", "3b", 0, 0, 0.5], ["O", "6c", 0, 0, 0.3921]], "relaxed_in": "r²SCAN", "starting_structure": "a calculated one from the Materials Cloud three-dimensional crystals database, as copied in the data set Massive Atomic Diversity", "slab": {"atoms": 40, "thickness_A": 14.7, "surface_cell": {"a": 6.7, "b": 6.85, "gamma": 75.2}}}, "values": {"surface_energy_J_per_m2": 0.94, "work_function_eV": 6.5, "tensile_surface_stress_averaged_over_directions_N_per_m": 0.5, "outer_atoms_move_out_from_slab_middle_A": {"Ag": -1.25}}, "ground_state": {"method": "r²SCAN", "program": "dft", "energy_above_hull_meV_per_atom": 0, "magnetic_order": "none"}, "notes_on_the_results": {"notes": ["Relaxing moves Ag atoms by up to 1.3 Å, so the values are of a face that has rearranged, and may no longer end as it was cut.", "The slab has a gap of 0.15 eV, at whose middle the Fermi level is taken.", "Another cut of this face gives 1.02 J/m²."]}, "run_times": {"this_property": ["The learned potential PET-OMat, first guess at the structure, which DFT may not use (4 atoms): 13 s on 4 vCPUs (AMD EPYC).", "The learned potential PET-OMat, screening and relaxations of candidate slabs, 3 runs (at most 112 atoms): from 52 s (1 face) to 3.2 min (12 faces) on 16 vCPUs (AMD EPYC), summing to 5.2 min.", "r²SCAN relaxation in a fixed cell, 4 runs (cell with vacuum): from 28 s (16 atoms, 77 k-points, 4 steps) to 3.0 min (40 atoms, 36 k-points, 5 steps) on 16 vCPUs (Intel Xeon), summing to 6.7 min.", "r²SCAN single point, 6 runs: from 20 s (24 atoms, 144 k-points, cell with vacuum) to 3.5 min (40 atoms, 72 k-points, cell with vacuum) on 16 vCPUs, summing to 8.0 min.", "r²SCAN single point (4 atoms, 3,312 k-points): 36 s on 4 vCPUs (Intel Xeon).", "r²SCAN single point with band energies (40 atoms, 72 k-points, bands at 20 k-points, cell with vacuum): 2.8 min on 16 vCPUs (Intel Xeon).", "Together these used 6.1 vCPU-hours.", "These runs were for 4 cuts of its faces together."]}}